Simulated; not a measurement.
{"material": "amorphous Al₅₉B₃₆Si₅ oxide", "family": "silicate glasses and oxynitrides", "design": {"base": "Al", "second": "Si", "second_percent": 5, "third": "B", "third_percent": 36, "fourth": null, "fourth_percent": 0, "nitrogen": 0}, "nominal_atomic_percent": {"Al": 23.37, "B": 14.26, "O": 60.4, "Si": 1.98}, "method": "One cell of this glass, which learned potentials quenched from the melt and DFT then relaxed. One cell's values scatter about the glass's. Springs kept the hot anions from pairing. So fast a quench leaves more disorder than a real glass has, and the composition may really crystallise or unmix. VASP then calculated the cells in r²SCAN+rVV10 at one k-point, without spin. A cell counts as relaxed if no force is over 0.15 eV/Å. A learned potential proposes how the ions follow a strain or a field, and directions in which it slides are pinned. That can leave one cell's modulus a fifth too high. The moduli are Voigt's averages, an upper bound. Neighbours are counted within 1.32 times the cation's usual distance to its three nearest anions, and their means are over the cations. The mean bond length averages each kind of bond's median. The formation energy is from the elements' crystals and molecules, whose runs had their own cutoff and k-meshes, with no correction. The electrons' responses are plain r²SCAN's. The spectrum is of independent electrons on a finer mesh, with the empty bands raised by HSE06's shift. Tauc's line is fitted where α is 30,000 to 200,000 per cm, and no gap is given where it ends well below the cells' lowest transitions. The index is at 633 nm, from ε∞ in a finite field, with that spectrum's dispersion.", "check_against_measurements": {"summary": "Against measurements on dense films and bulk glasses of oxides and oxynitrides, this method's mean error, and its root-mean-square error in a change, were: density 1% low and 5% (45 cases); Young's modulus 18% low and 21% (29 cases); index 1% high and 3% (34 cases); dielectric constant κ 3% low and 37% (76 cases); Tauc gap 13% low and 23% (31 cases, and 1 with no value). Over amorphous materials of all sorts, they were 1% high and 2% for 50 bond lengths, and 1% high and 13% for 53 coordination numbers. No formation energy or thermal conductivity was compared.", "properties": {"density": {"bar": "met", "least_change_taken_as_resolved": "12%"}, "Young's modulus": {"bar": "missed, with an error in a change of 21% (23% among films), against a bar of 11% and 64% for predicting no change", "least_change_taken_as_resolved": "26%"}, "refractive index": {"bar": "missed, with an error in a change of 4.1% among films, against a bar of 3.5% and 19% for predicting no change", "least_change_taken_as_resolved": "7%"}, "dielectric constant κ": {"bar": "missed, with an error in a change of 37% (45% among films), against a bar of 15% and 90% for predicting no change", "least_change_taken_as_resolved": "57%"}, "Tauc gap": {"bar": "missed, with an error in a change of 23%, against a bar of 9% and 39% for predicting no change", "least_change_taken_as_resolved": "26%"}, "mean bond length": {"bar": "missed, with an error in a change of 2.7% among films, against a bar of 2% and 22% for predicting no change", "least_change_taken_as_resolved": "4%"}, "mean coordination number": {"bar": "missed, with an error in a change of 13% (15% among films), against a bar of 10% and 69% for predicting no change", "least_change_taken_as_resolved": "17%"}}}, "atoms_in_the_cell": {"Al": 23, "B": 15, "O": 61, "Si": 2}, "density_g_per_cm3": 2.649, "youngs_modulus_gpa": 119.358, "mean_coordination": 4.025, "mean_bond_length_angstrom": 1.676, "formation_energy_ev_per_atom": -2.929, "static_dielectric_constant": 5.896, "refractive_index": 1.588, "tauc_gap_ev": 6.486, "bulk_modulus_gpa": 85.222, "shear_modulus_gpa": 47.118, "electronic_dielectric_constant": 2.49, "hse06_gap_between_levels_at_gamma_ev": 6.088, "failures": [], "structure_from_the_learned_potential": {"cubic_cell_side_angstrom": 10.448, "positions_angstrom": {"Al": [[1.95, 10.196, 2.493], [7.425, 10.42, 3.881], [1.464, 3.081, 3.513], [7.827, 6.613, 7.656], [7.347, 3.671, 8.011], [4.923, 4.929, 6.13], [1.672, 5.272, 9.634], [8.349, 7.35, 4.633], [7.478, 10.086, 10.056], [10.295, 8.544, 3.289], [1.031, 2.754, 8.578], [2.249, 8.965, 5.354], [3.673, 0.365, 8.63], [7.839, 4.766, 4.654], [6.378, 6.367, 2.298], [2.081, 5.441, 2.324], [4.932, 9.245, 3.703], [4.908, 0.427, 1.483], [3.961, 3.642, 8.671], [2.77, 6.54, 7.001], [0.424, 5.639, 4.923], [1.278, 8.115, 8.556], [10.018, 2.916, 6.04]], "B": [[2.322, 3.876, 6.076], [0.463, 7.165, 0.731], [3.125, 2.459, 2.002], [2.786, 9.556, 10.395], [5.282, 4.854, 3.869], [6.494, 7.365, 10.065], [5.936, 1.888, 9.635], [9.306, 0.142, 1.81], [5.514, 0.201, 6.332], [7.47, 1.669, 6.135], [4.005, 7.037, 3.801], [5.3, 5.807, 8.33], [9.165, 9.222, 8.113], [9.405, 4.718, 9.365], [9.922, 3.073, 0.486]], "O": [[0.846, 4.836, 3.427], [8.1, 2.838, 6.637], [1.724, 0.052, 6.02], [0.011, 10.212, 2.402], [9.147, 4.193, 0.14], [4.407, 5.729, 4.564], [8.478, 8.951, 3.921], [6.485, 8.685, 10.125], [1.973, 9.325, 0.941], [10.371, 2.361, 4.3], [3.611, 3.911, 6.891], [8.255, 10.117, 8.487], [6.348, 6.794, 8.708], [6.935, 2.713, 9.336], [2.108, 1.617, 2.56], [6.167, 10.177, 2.644], [2.654, 3.766, 2.113], [9.519, 4.618, 5.513], [8.053, 3.449, 3.534], [4.609, 5.133, 9.301], [4.506, 10.293, 7.154], [0.135, 9.562, 8.018], [1.192, 3.381, 6.839], [2.533, 3.263, 4.869], [10.372, 7.484, 1.901], [6.272, 1.328, 6.691], [7.717, 6.175, 3.472], [1.834, 7.984, 6.742], [10.065, 2.797, 1.832], [3.921, 10.361, 10.422], [2.031, 1.175, 8.341], [10.118, 7.201, 4.632], [1.453, 9.063, 3.823], [8.072, 1.043, 5.135], [5.497, 4.877, 2.583], [2.6, 9.217, 9.055], [3.747, 10.093, 2.722], [1.362, 5.953, 0.778], [1.935, 5.435, 5.904], [8.501, 0.995, 2.672], [4.522, 6.374, 7.163], [0.248, 7.625, 9.934], [0.08, 2.339, 10.008], [5.295, 7.547, 3.148], [6.065, 4.701, 7.479], [8.799, 10.14, 0.697], [4.314, 2.089, 1.57], [3.772, 8.176, 4.763], [6.039, 4.223, 4.885], [6.209, 0.844, 0.048], [2.378, 3.672, 9.39], [5.855, 10.007, 5.127], [4.668, 2.015, 9.01], [3.0, 6.73, 2.925], [6.675, 6.525, 0.623], [10.223, 1.574, 7.266], [0.186, 4.737, 8.835], [8.93, 7.925, 7.789], [8.367, 5.069, 8.495], [2.223, 6.538, 8.643], [7.601, 6.407, 5.938]], "Si": [[0.919, 0.438, 7.32], [9.172, 2.438, 3.147]]}}, "structure_relaxed_by_dft": {"cubic_cell_side_angstrom": 10.439, "positions_angstrom": {"Al": [[1.949, 10.183, 2.488], [7.419, 10.407, 3.88], [1.461, 3.066, 3.506], [7.818, 6.62, 7.649], [7.342, 3.684, 8.007], [4.918, 4.927, 6.127], [1.676, 5.274, 9.627], [8.348, 7.34, 4.623], [7.469, 10.092, 10.046], [10.291, 8.537, 3.285], [1.036, 2.755, 8.576], [2.246, 8.966, 5.352], [3.671, 0.365, 8.63], [7.842, 4.756, 4.659], [6.387, 6.356, 2.292], [2.076, 5.43, 2.317], [4.929, 9.229, 3.699], [4.916, 0.419, 1.482], [3.959, 3.642, 8.671], [2.763, 6.545, 6.983], [0.426, 5.632, 4.916], [1.269, 8.11, 8.541], [10.004, 2.912, 6.04]], "B": [[2.325, 3.862, 6.071], [0.45, 7.163, 0.728], [3.132, 2.455, 1.991], [2.789, 9.528, 10.392], [5.283, 4.836, 3.862], [6.487, 7.375, 10.055], [5.929, 1.894, 9.636], [9.305, 0.138, 1.802], [5.505, 0.194, 6.33], [7.464, 1.667, 6.137], [3.998, 7.021, 3.8], [5.295, 5.815, 8.323], [9.151, 9.231, 8.111], [9.395, 4.733, 9.369], [9.915, 3.075, 0.495]], "O": [[0.849, 4.82, 3.426], [8.091, 2.843, 6.634], [1.717, 0.061, 6.009], [0.022, 10.205, 2.394], [9.141, 4.199, 0.154], [4.401, 5.713, 4.556], [8.476, 8.942, 3.917], [6.472, 8.698, 10.118], [1.974, 9.288, 0.948], [10.366, 2.351, 4.306], [3.612, 3.899, 6.889], [8.246, 10.139, 8.477], [6.339, 6.809, 8.695], [6.926, 2.719, 9.325], [2.105, 1.61, 2.544], [6.166, 10.163, 2.64], [2.654, 3.762, 2.098], [9.518, 4.611, 5.506], [8.047, 3.434, 3.548], [4.606, 5.136, 9.301], [4.497, 10.275, 7.155], [0.136, 9.562, 8.013], [1.191, 3.37, 6.834], [2.537, 3.246, 4.859], [10.343, 7.478, 1.896], [6.264, 1.322, 6.694], [7.724, 6.159, 3.464], [1.814, 7.982, 6.73], [10.062, 2.791, 1.842], [3.92, 10.346, 10.421], [2.03, 1.173, 8.339], [10.118, 7.193, 4.621], [1.457, 9.055, 3.821], [8.068, 1.035, 5.138], [5.503, 4.866, 2.575], [2.601, 9.202, 9.046], [3.746, 10.08, 2.715], [1.358, 5.952, 0.776], [1.932, 5.43, 5.894], [8.494, 0.986, 2.673], [4.51, 6.378, 7.15], [0.236, 7.617, 9.915], [0.08, 2.341, 10.001], [5.293, 7.53, 3.144], [6.063, 4.712, 7.473], [8.797, 10.14, 0.683], [4.326, 2.084, 1.574], [3.765, 8.166, 4.765], [6.042, 4.22, 4.888], [6.203, 0.852, 0.06], [2.376, 3.675, 9.385], [5.849, 9.998, 5.12], [4.654, 2.014, 9.014], [2.986, 6.718, 2.925], [6.682, 6.53, 0.621], [10.204, 1.575, 7.266], [0.187, 4.743, 8.837], [8.915, 7.932, 7.79], [8.357, 5.083, 8.496], [2.219, 6.535, 8.627], [7.604, 6.4, 5.929]], "Si": [[0.915, 0.444, 7.315], [9.165, 2.424, 3.152]]}}, "run_times": ["melt and quench on the learned potential PET-MAD-S 1.6 (with VASP's single points, to correct its pressure), 6 runs (101 atoms): 4,392 to 6,359 s each on 4 vCPUs (AMD EPYC, Intel Xeon).", "r²SCAN+rVV10 relaxation in VASP, 6 runs (101 atoms): 301 to 539 s each on 16 vCPUs (AMD EPYC).", "r²SCAN response to a field in VASP, 4 runs (101 atoms): 494 to 2,013 s each on 16 vCPUs (AMD EPYC, Intel Xeon).", "r²SCAN+rVV10 force constants in VASP, 4 runs (101 atoms): 477 to 729 s each on 16 vCPUs (AMD EPYC, Intel Xeon).", "r²SCAN+rVV10 elastic constants in VASP, 5 runs (101 atoms): 563 to 882 s each on 16 vCPUs (AMD EPYC, Intel Xeon).", "HSE06 levels in VASP, 4 runs (101 atoms): 76 to 131 s each on 16 vCPUs (AMD EPYC, Intel Xeon).", "r²SCAN optical spectrum in VASP, 4 runs (101 atoms): 408 to 486 s each on 16 vCPUs (AMD EPYC).", "r²SCAN+rVV10 elastic constants in VASP, with no result: 688 s on 16 vCPUs (Intel Xeon)."]}